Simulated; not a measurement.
{"formula": "PdSe6Br2", "space_group": "P-1", "property": "spin–orbit splittings at the band edges", "method": {"name": "r²SCAN with spin–orbit coupling", "program": "dft", "known_error": "In our tests on 11 semiconductors with no atom heavier than tellurium, r²SCAN's split-off energies were typically 5% under the measured ones (in Carrier and Wei, arXiv:cond-mat/0403409), while its gaps are usually too narrow, and its spin splittings have had only one test against measurement (Sakano et al., arXiv:1205.3005)."}, "notes": ["The bands, and so the gap, were made self-consistent with spin–orbit coupling, with no atom moved.", "The crystal has an inversion, which with time reversal keeps every level twofold, so no band's spins are split.", "Coordinates of k are in the reciprocal axes of the conventional cell."], "caution": "The crystal's structure or ground state is in some doubt; see the notes after the results.", "values": {"r²SCAN_gap_without_the_coupling_eV": 0.95, "r²SCAN_gap_with_the_coupling_eV": 0.93, "valence_top_at": "zone-boundary point k = (0.5, 0.5, 0.5)", "conduction_bottom_at": "zone-boundary point k = (0.5, 0.5, 0.5)", "valence_spin_splitting_meV": 0, "valence_spin_splitting_coefficient_α_eV_Å": 0, "conduction_spin_splitting_meV": 0, "conduction_spin_splitting_coefficient_α_eV_Å": 0}, "structure": {"cell": {"a": 4.367, "b": 7.592, "c": 8.025, "alpha": 66.25, "beta": 87.29, "gamma": 80.66}, "sites": [["Pd", "1a", 0, 0, 0], ["Se", "2i", 0.065, 0.5177, 0.7607], ["Se", "2i", 0.156, 0.73, 0.2859], ["Se", "2i", 0.1749, 0.2142, 0.4879], ["Br", "2i", 0.4026, 0.831, 0.8674]], "relaxed_in": "r²SCAN+rVV10", "starting_structure": "a calculated one from the Materials Project"}, "ground_state": {"method": "r²SCAN+rVV10", "program": "dft", "energy_above_hull_meV_per_atom": 4, "magnetic_order": "none"}, "notes_on_the_results": {"notes": ["Without the coupling, neither edge is a threefold level that lies clear of the other bands, so no split-off energy is given.", "The remaining notes are on the crystal's structure and ground state.", "In our tests on compounds of Rh, Ir, Pd, Pt or Au with oxygen or a halogen, so narrow a gap in r²SCAN+rVV10 was typically 45 to 65% narrower than HSE06's, which may itself be too wide."]}, "run_times": {"this_property": ["r²SCAN single point (9 atoms, 48 k-points): 9 s on 4 vCPUs (AMD EPYC).", "r²SCAN single point (9 atoms, 180 k-points): 11 s on 16 vCPUs (AMD EPYC).", "r²SCAN single point with band energies, 3 runs (9 atoms, 96 k-points): from 11 s (bands at 53 k-points) to 15 s (bands at 288 k-points) on 16 vCPUs (AMD EPYC), summing to 37 s.", "r²SCAN+SOC single point with band energies (9 atoms, 72 k-points, with a search for the band edges over many further k-points): 20 s on 16 vCPUs (AMD EPYC).", "Together these used 19 vCPU-minutes."]}}